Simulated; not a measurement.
{"formula": "SrMgV(PO4)2", "space_group": "P-1", "property": "phonon spectrum", "method": {"name": "harmonic phonons by finite displacements in r²SCAN+U", "program": "The DFT code for the forces and phonopy 4.13 for the interpolation, with our own scripts for the force constants and sums", "known_error": "In our tests of r²SCAN on magnetic insulators, mostly with a U, the highest optical frequency at Γ, without any longitudinal shift, was typically 1% from the measured one and at worst 35% (17 crystals), and the entropy, which lacks the spins' part, up to 22% too low (4)."}, "notes": ["The force constants are from frozen waves at 8 distinct wavevectors, on a superlattice that is at least 11 Å across.", "The LO–TO splitting is from Born charges and ε∞ found by perturbation theory with PBEsol+U, on the crystal as relaxed in PBEsol+U, with a U of 2.4 eV on V, so the longitudinal modes and the highest frequency are less sure than the rest.", "The optical frequencies at Γ are without the shift of the longitudinal modes.", "The sums over the modes are given whether or not the crystal survives to each temperature, and leave out anharmonicity, thermal expansion and the spins' part.", "An instability between the calculated wavevectors could be missed, as could a weak one to a uniform strain.", "The Debye temperature is that of a Debye spectrum with the same mean frequency, and can lie far from the usual one, which rests on the sound waves.", "The dispersion's lines are in the reciprocal axes of the conventional cell, and run from Γ up to the wave that doubles the primitive cell. A point with * is interpolated, which is least sure for the lowest branches, and can make a real mode imaginary. At ζ = 0 the longitudinal modes have their shift for that direction.", "Wavevectors q are in the reciprocal axes of the conventional cell.", "The remaining notes are on the crystal's structure and ground state.", "In our tests on oxides, the gap in r²SCAN with a U missed measured ones by 0.5 eV on average, and was about as often too wide as too narrow.", "r²SCAN+U can choose the wrong magnetic order, or give one to a crystal that really has none."], "values": {"has_imaginary_modes": false, "highest_frequency_cm-1": 1174, "optical_frequencies_at_gamma_cm-1": [73, 98, 110, 119, 119, 126, 127, 138, 148, 158, 164, 171, 172, 179, 184, 190, 193, 209, 211, 223, 229, 242, 243, 257, 269, 272, 279, 290, 291, 295, 307, 333, 338, 345, 354, 370, 375, 381, 384, 443, 447, 460, 472, 478, 488, 490, 499, 552, 561, 563, 567, 576, 583, 585, 595, 614, 616, 636, 640, 926, 928, 949, 956, 959, 965, 979, 990, 999, 1019, 1045, 1046, 1075, 1081, 1120, 1164], "highest_longitudinal_frequency_at_gamma_cm-1": 1174, "frequencies_at_zone_boundary_cm-1": {"q = (1/2, 1/2, 0)": [55, 81, 82, 105, 106, 114, 120, 123, 124, 136, 147, 147, 162, 171, 184, 186, 191, 195, 201, 202, 208, 212, 220, 233, 234, 244, 256, 258, 277, 286, 288, 292, 297, 316, 323, 329, 352, 366, 381, 386, 398, 403, 443, 446, 460, 466, 476, 478, 487, 494, 550, 562, 564, 567, 570, 574, 585, 601, 621, 626, 640, 644, 926, 928, 942, 958, 959, 962, 994, 997, 998, 1016, 1064, 1077, 1090, 1119, 1132, 1148], "q = (1/2, 1/2, 1/2)": [57, 74, 85, 104, 106, 117, 125, 130, 131, 135, 142, 147, 159, 171, 183, 184, 191, 193, 197, 202, 211, 219, 223, 234, 234, 249, 256, 263, 274, 285, 286, 292, 297, 308, 315, 323, 354, 367, 382, 386, 402, 404, 442, 449, 458, 466, 475, 478, 490, 493, 552, 564, 564, 566, 567, 574, 585, 605, 620, 624, 641, 642, 927, 928, 941, 957, 959, 961, 988, 993, 1007, 1016, 1066, 1083, 1092, 1107, 1130, 1156], "q = (0, 1/2, 0)": [59, 76, 87, 92, 94, 110, 110, 114, 128, 130, 132, 136, 147, 149, 161, 162, 174, 180, 190, 191, 205, 213, 227, 231, 247, 247, 251, 266, 276, 286, 288, 300, 305, 333, 340, 349, 353, 366, 373, 374, 384, 393, 446, 447, 457, 470, 475, 482, 490, 496, 551, 562, 571, 576, 580, 580, 592, 594, 613, 626, 636, 639, 928, 929, 945, 958, 958, 978, 986, 995, 998, 1029, 1045, 1045, 1104, 1116, 1123, 1159], "q = (0, 0, 1/2)": [59, 67, 69, 82, 82, 112, 117, 120, 125, 127, 129, 145, 155, 163, 170, 174, 182, 182, 187, 201, 207, 222, 222, 227, 239, 241, 266, 269, 273, 282, 290, 291, 296, 307, 338, 347, 348, 352, 369, 376, 383, 395, 443, 447, 462, 470, 478, 489, 489, 499, 555, 562, 563, 570, 581, 583, 597, 599, 612, 617, 637, 641, 928, 928, 950, 957, 959, 967, 984, 999, 1016, 1027, 1043, 1048, 1073, 1083, 1167, 1168], "q = (0, 1/2, 1/2)": [67, 69, 77, 78, 95, 101, 107, 119, 125, 130, 138, 142, 148, 150, 165, 168, 173, 190, 192, 198, 204, 215, 228, 230, 243, 245, 250, 263, 276, 287, 289, 300, 307, 328, 344, 346, 355, 356, 370, 374, 379, 390, 444, 447, 460, 469, 478, 482, 490, 497, 550, 563, 572, 575, 580, 583, 587, 595, 617, 624, 637, 640, 927, 928, 945, 956, 960, 974, 984, 990, 1012, 1029, 1044, 1046, 1074, 1104, 1152, 1167], "q = (1/2, 0, 0)": [75, 89, 92, 93, 121, 123, 125, 134, 140, 148, 152, 158, 161, 162, 170, 185, 188, 191, 199, 202, 212, 212, 229, 229, 237, 251, 253, 254, 266, 271, 287, 288, 299, 310, 323, 333, 348, 351, 374, 384, 397, 403, 437, 449, 464, 467, 478, 482, 486, 488, 549, 558, 567, 569, 576, 581, 590, 591, 620, 631, 642, 647, 928, 928, 950, 956, 959, 961, 987, 997, 1001, 1047, 1065, 1074, 1087, 1111, 1134, 1139], "q = (1/2, 0, 1/2)": [82, 83, 100, 110, 111, 115, 116, 132, 145, 146, 154, 162, 164, 165, 174, 182, 186, 187, 196, 199, 212, 214, 225, 235, 238, 247, 252, 253, 265, 268, 286, 291, 300, 314, 331, 333, 350, 350, 373, 384, 397, 402, 438, 443, 465, 469, 476, 478, 484, 490, 551, 560, 567, 572, 574, 580, 588, 593, 620, 633, 640, 649, 927, 929, 952, 955, 957, 962, 986, 997, 1001, 1046, 1072, 1072, 1080, 1103, 1133, 1149]}, "dispersion_cm-1": {"(ζ, 0, 0)": {"ζ = 0": [0, 0, 0, 73, 105, 110, 119, 120, 127, 136, 138, 148, 158, 164, 171, 172, 180, 183, 191, 193, 211, 213, 223, 229, 243, 243, 257, 269, 273, 279, 290, 294, 302, 307, 336, 338, 345, 355, 370, 381, 381, 400, 445, 447, 460, 476, 478, 490, 493, 500, 552, 561, 563, 567, 576, 585, 594, 595, 616, 636, 636, 642, 928, 928, 949, 956, 959, 965, 987, 999, 1011, 1019, 1045, 1075, 1079, 1099, 1136, 1164], "ζ = 1/4*": [49, 57, 91, 94, 111, 116, 126, 128, 134, 143, 147, 152, 161, 165, 176, 178, 180, 186, 190, 202, 207, 213, 219, 221, 238, 245, 253, 261, 271, 279, 285, 291, 298, 311, 327, 334, 347, 357, 374, 384, 388, 406, 438, 446, 468, 472, 477, 486, 488, 494, 550, 558, 564, 570, 574, 582, 592, 596, 618, 633, 639, 646, 928, 928, 949, 956, 959, 963, 987, 998, 1005, 1036, 1057, 1076, 1078, 1105, 1135, 1153], "ζ = 1/2": [75, 89, 92, 93, 121, 123, 125, 134, 140, 148, 152, 158, 161, 162, 170, 185, 188, 191, 199, 202, 212, 212, 229, 229, 237, 251, 253, 254, 266, 271, 287, 288, 299, 310, 323, 333, 348, 351, 374, 384, 397, 403, 437, 449, 464, 467, 478, 482, 486, 488, 549, 558, 567, 569, 576, 581, 590, 591, 620, 631, 642, 647, 928, 928, 950, 956, 959, 961, 987, 997, 1001, 1047, 1065, 1074, 1087, 1111, 1134, 1139]}, "(0, ζ, 0)": {"ζ = 0": [0, 0, 0, 73, 98, 110, 119, 126, 127, 129, 138, 148, 158, 165, 171, 172, 180, 183, 193, 196, 209, 211, 223, 230, 243, 244, 257, 269, 277, 279, 290, 291, 307, 325, 338, 344, 345, 356, 370, 379, 381, 390, 446, 447, 460, 472, 478, 490, 491, 499, 552, 563, 567, 570, 578, 585, 593, 595, 616, 617, 636, 641, 926, 928, 949, 958, 959, 975, 990, 999, 1002, 1019, 1045, 1048, 1075, 1120, 1130, 1164], "ζ = 1/4*": [37, 49, 74, 76, 94, 109, 114, 122, 125, 130, 135, 143, 148, 154, 164, 173, 180, 184, 188, 200, 208, 213, 223, 231, 237, 250, 256, 265, 274, 283, 291, 302, 308, 325, 336, 348, 353, 358, 371, 376, 382, 392, 446, 447, 459, 471, 477, 487, 490, 497, 552, 563, 570, 571, 578, 584, 593, 595, 612, 624, 636, 640, 927, 929, 947, 958, 959, 976, 988, 996, 1001, 1025, 1045, 1047, 1086, 1121, 1127, 1162], "ζ = 1/2": [59, 76, 87, 92, 94, 110, 110, 114, 128, 130, 132, 136, 147, 149, 161, 162, 174, 180, 190, 191, 205, 213, 227, 231, 247, 247, 251, 266, 276, 286, 288, 300, 305, 333, 340, 349, 353, 366, 373, 374, 384, 393, 446, 447, 457, 470, 475, 482, 490, 496, 551, 562, 571, 576, 580, 580, 592, 594, 613, 626, 636, 639, 928, 929, 945, 958, 958, 978, 986, 995, 998, 1029, 1045, 1045, 1104, 1116, 1123, 1159]}, "(0, 0, ζ)": {"ζ = 0": [0, 0, 0, 73, 99, 110, 119, 120, 127, 134, 138, 148, 158, 165, 172, 175, 183, 184, 193, 205, 211, 215, 223, 230, 243, 245, 257, 269, 272, 279, 290, 292, 296, 307, 338, 345, 349, 354, 370, 376, 381, 393, 443, 447, 460, 472, 478, 488, 490, 500, 556, 562, 563, 567, 578, 585, 595, 599, 615, 616, 636, 641, 928, 928, 949, 956, 959, 967, 984, 999, 1019, 1022, 1045, 1047, 1075, 1081, 1164, 1167], "ζ = 1/4*": [34, 37, 61, 79, 89, 104, 116, 122, 124, 130, 141, 148, 158, 166, 174, 176, 181, 183, 189, 198, 208, 219, 225, 228, 241, 243, 262, 268, 273, 281, 290, 292, 296, 307, 338, 346, 349, 353, 369, 376, 382, 394, 443, 447, 461, 471, 478, 488, 490, 499, 556, 561, 563, 569, 579, 584, 596, 599, 613, 617, 637, 641, 928, 928, 949, 956, 959, 967, 984, 999, 1017, 1025, 1044, 1048, 1074, 1082, 1166, 1167], "ζ = 1/2": [59, 67, 69, 82, 82, 112, 117, 120, 125, 127, 129, 145, 155, 163, 170, 174, 182, 182, 187, 201, 207, 222, 222, 227, 239, 241, 266, 269, 273, 282, 290, 291, 296, 307, 338, 347, 348, 352, 369, 376, 383, 395, 443, 447, 462, 470, 478, 489, 489, 499, 555, 562, 563, 570, 581, 583, 597, 599, 612, 617, 637, 641, 928, 928, 950, 957, 959, 967, 984, 999, 1016, 1027, 1043, 1048, 1073, 1083, 1167, 1168]}}, "density_of_states": {"bin_width_cm-1": 100, "percent_of_modes": [5, 20, 16, 12, 11, 10, 5, 0, 0, 10, 7, 4]}, "mean_frequency_cm-1": 468, "mean_frequency_by_element_cm-1": {"Sr": 128, "Mg": 308, "V": 264, "P": 642, "O": 512}, "debye_temperature_of_the_mean_frequency_K": 897, "widest_gap_cm-1": 276, "branch_groups": [{"branches": 42, "range_cm-1": [0, 411], "kinetic_energy_percent": {"O": 50, "Sr": 14, "V": 13, "Mg": 12}}, {"branches": 2, "range_cm-1": [434, 449], "kinetic_energy_percent": {"O": 89}}, {"branches": 6, "range_cm-1": [457, 502], "kinetic_energy_percent": {"O": 82}}, {"branches": 12, "range_cm-1": [549, 650], "kinetic_energy_percent": {"O": 78, "P": 19}}, {"branches": 2, "range_cm-1": [926, 930], "kinetic_energy_percent": {"O": 95}}, {"branches": 14, "range_cm-1": [941, 1174], "kinetic_energy_percent": {"O": 64, "P": 36}}], "zero_point_energy_meV_per_atom": 87.0, "vibrational_free_energy_meV_per_atom": {"50 K": 87, "100 K": 86, "200 K": 78, "298 K": 64, "600 K": -12, "1000 K": -164}, "vibrational_entropy_J_per_K_mol_atoms": {"50 K": 1.0, "100 K": 4.1, "200 K": 10.9, "298 K": 16.8, "600 K": 30.4, "1000 K": 42.1}, "isochoric_heat_capacity_J_per_K_mol_atoms": {"50 K": 2.4, "100 K": 6.8, "200 K": 13.0, "298 K": 16.7, "600 K": 21.8, "1000 K": 23.7}, "isochoric_specific_heat_at_298_K_J_per_g_K": 0.616, "mean_on_site_force_constant_N_per_m": {"Sr": 101, "Mg": 161, "V": 253, "P": 1010, "O": 338}, "rms_displacement_along_one_axis_at_298_K_Å": {"Sr": 0.09, "Mg": 0.093, "V": 0.074, "P": 0.072, "O": 0.093}, "rms_displacement_along_one_axis_at_0_K_Å": {"Sr": 0.042, "Mg": 0.054, "V": 0.04, "P": 0.04, "O": 0.057}, "rms_displacement_by_axis_at_298_K_Å": {"Sr": {"a": 0.101, "b": 0.091, "c": 0.083}, "Mg": {"a": 0.077, "b": 0.106, "c": 0.103}, "V": {"a": 0.07, "b": 0.082, "c": 0.074}, "P": {"a": 0.065, "b": 0.077, "c": 0.074}, "O": {"a": 0.089, "b": 0.097, "c": 0.096}}}, "structure": {"cell": {"a": 5.507, "b": 6.86, "c": 9.312, "alpha": 111.23, "beta": 101.26, "gamma": 97.72}, "sites": [["Sr", "2i", 0.2585, 0.2999, 0.053], ["Mg", "2i", 0.0037, 0.1062, 0.3403], ["V", "2i", 0.3591, 0.6426, 0.4393], ["P", "2i", 0.1556, 0.4753, 0.6992], ["P", "2i", 0.385, 0.9236, 0.237], ["O", "2i", 0.0023, 0.2491, 0.5732], ["O", "2i", 0.0395, 0.3778, 0.3007], ["O", "2i", 0.1644, 0.9527, 0.1205], ["O", "2i", 0.2532, 0.4892, 0.8664], ["O", "2i", 0.3326, 0.6955, 0.2299], ["O", "2i", 0.3547, 0.0237, 0.7946], ["O", "2i", 0.3691, 0.0845, 0.4011], ["O", "2i", 0.3791, 0.5518, 0.6394]], "relaxed_in": "r²SCAN+U (U = 1 eV on V)", "starting_structure": "a calculated one from the Materials Project"}, "ground_state": {"method": "r²SCAN+U", "program": "dft", "energy_above_hull_meV_per_atom": 18, "magnetic_order": "antiferromagnetic"}, "notes_on_the_results": {"notes": ["The zone's boundary is listed only where a wave doubles the cell. The softest mode there has 43% of its kinetic energy on O, 19% on Mg, 16% on P and 13% on Sr. O moves furthest.", "The forces are those of its calculated antiferromagnetic order at 0 K."]}, "run_times": {"this_property": ["r²SCAN+U single point, 352 runs (spin-polarised): from 26 s (52 atoms, 48 k-points) to 5.5 min (104 atoms, 24 k-points) on 16 vCPUs, summing to 11 h.", "PBEsol+U single point, 2 runs (52 atoms, spin-polarised): 12 s (18 k-points) and 51 s (72 k-points) on 16 vCPUs (Intel Xeon).", "PBEsol+U relaxation (52 atoms, 18 k-points, spin-polarised, 6 steps): 28 s on 16 vCPUs (Intel Xeon).", "PBEsol+U single point with band energies, 2 runs (52 atoms, 72 k-points, spin-polarised): 91 s (bands at 103 k-points) and 1.8 min (bands at 14 k-points) on 16 vCPUs (Intel Xeon).", "PBEsol+U DFPT permittivity and Born charges with their ground state (52 atoms, 36 k-points, further k-points of its own for the field's response, spin-polarised): 5.4 min on 16 vCPUs (Intel Xeon).", "phonopy, phonon spectrum and thermal properties from given force constants (26 atoms): 45 s on 4 vCPUs (Intel Xeon).", "phonopy, phonon density of states from given force constants (26 atoms): 18 s on 4 vCPUs (Intel Xeon).", "phonopy, phonon dispersion from given force constants (26 atoms): 3 s on 4 vCPUs (Intel Xeon).", "Together these used 184 vCPU-hours."]}}